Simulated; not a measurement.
{"formula": "C12H8CdN8", "space_group": "C2/c", "property": "orbital make-up of the electronic states", "method": {"name": "r²SCAN+rVV10, with Löwdin's projections of the states", "program": "our DFT code", "known_error": "In our tests on 61 crystals, our DFT code and VASP agreed within 0.05 eV on a centre and 1 point on a share nine times in ten, but another choice of orbitals often changes a share by 10 to 60% of itself, and typically moves a centre by 0.1 eV, or by 0.3 for an early metal's d and 0.7 for a metal's p."}, "notes": ["Our DFT code projects the states on free atoms' orbitals, made orthogonal by Löwdin's method, and our own script averages over energy, so counts and shares are approximate.", "A shell's centre is the mean energy of the middle 80% of its filled states, over all its element's atoms, and its marks are the means around their 10% and 90% points. Its count includes its share of the bonds, so a formally empty shell has one too.", "In our tests against measurement (in arXiv:1505.05245 and arXiv:2007.11150), r²SCAN put the d states of Zn and Cd 1.6 to 3.2 eV too high.", "Energies are from the valence-band top, and states are counted down to −12 eV, or −17 for Cd 4d. A shell may have gaps between its marks, so its centre is a mean and needn't be a level. Weight in a distant band can pull a mark far out, and the centre too.", "The shares of the highest filled and the lowest empty state are means over any states that are degenerate with them. Those within 0.3 eV can differ, since a flatter band nearby can outweigh that state.", "The rest of the states lies in shells that aren't named, such as most elements' outer s, or in no orbital, as between the atoms. Most metals' empty p shells aren't projected on, so their neighbours' counts and shares take in part of that weight.", "The remaining notes are on the crystal's structure and ground state.", "r²SCAN makes azides too stable beside N₂. So an azide can seem stable though the real one would release energy by giving off N₂.", "The gap in r²SCAN+rVV10 is typically 20 to 30% too narrow, by our tests."], "caution": "Some of these results are doubtful; see the notes after them.", "values": {"filled_shells": {"Cd 4d": {"electrons_per_atom": 10.0, "centre_eV": -6.9, "lower_mark_eV": -8.0, "upper_mark_eV": -5.2}, "C 2p": {"electrons_per_atom": 2.7, "centre_eV": -5.28, "lower_mark_eV": -9.8, "upper_mark_eV": -1.5}, "N 2p": {"electrons_per_atom": 3.4, "centre_eV": -4.36, "lower_mark_eV": -8.0, "upper_mark_eV": -0.4}, "H 1s": {"electrons_per_atom": 0.7, "centre_eV": -6.17, "lower_mark_eV": -10.2, "upper_mark_eV": -3.5}}, "shares_within_0.3_eV_of_the_valence_band_top_percent": {"N 2p": 92, "Cd 4d": 4, "C 2p": 3, "the rest": 2}, "shares_within_0.3_eV_of_the_conduction_band_bottom_percent": {"C 2p": 76, "N 2p": 20, "the rest": 4}, "shares_of_the_highest_filled_state_percent": {"N 2p": 91, "Cd 4d": 4, "C 2p": 4, "the rest": 1}, "shares_of_the_lowest_empty_state_percent": {"C 2p": 66, "N 2p": 30, "the rest": 4}}, "structure": {"cell": {"a": 20.276, "b": 9.549, "c": 6.566, "beta": 108.26}, "sites": [["Cd", "4e", 0, 0.0979, 0.25], ["C", "8f", 0.0352, 0.3191, 0.7892], ["C", "8f", 0.0373, 0.4236, 0.2954], ["C", "8f", 0.0733, 0.5528, 0.3357], ["C", "8f", 0.1389, 0.2987, 0.428], ["C", "8f", 0.146, 0.5484, 0.4238], ["C", "8f", 0.1788, 0.4208, 0.4714], ["N", "8f", 0.0736, 0.0052, 0.068], ["N", "8f", 0.0704, 0.2996, 0.3403], ["N", "8f", 0.1289, 0.9489, 0.571], ["N", "8f", 0.1819, 0.0951, 0.0704], ["H", "8f", 0.064, 0.2217, 0.8172], ["H", "8f", 0.1631, 0.1966, 0.467], ["H", "8f", 0.1753, 0.3545, -0.044], ["H", "8f", 0.2345, 0.415, 0.5449]], "relaxed_in": "r²SCAN+rVV10", "starting_structure": "a measured one from the Crystallography Open Database"}, "ground_state": {"method": "r²SCAN+rVV10", "program": "our DFT code", "energy_above_hull_meV_per_atom": 262, "magnetic_order": "none"}, "notes_on_the_results": {"notes": ["What a shell has below the lowest energy that is counted, as in the 2s bands of N, O and F, is left out, so its count can be short. That limit may run through a band here, so the marks and centres of H 1s may depend on it.", "The remaining notes are on the crystal's structure and ground state.", "The crystal's relaxation moved far from the starting structure.", "Its volume ends 8% smaller and its cell's b ends 7% shorter than in the measured structure from which it began. The calculation leaves out thermal and zero-point expansion."]}, "run_times": {"this_property": ["Our DFT code, r²SCAN+rVV10 single point with density of states (58 atoms, 36 k-points, 441-point k-mesh for the density of states): 2.2 min on 16 vCPUs (AMD EPYC)."]}}